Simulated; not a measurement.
{"formula": "Sc2AlMoO6", "space_group": "R3", "property": "electronic permittivity and Born charges", "method": {"name": "HSE06 perturbation theory, with the ions held, on the structure from r²SCAN+U (U = 2.7 eV on Mo), in its magnetic order and averaged over that order's domains", "program": "our DFT code", "known_error": "In our tests of HSE06 on 15 magnetic insulators, beside four in which it gave no value or didn't finish, the electronic permittivity was typically 6% from the measured one, and no crystal's mean error was much over 10%, except in two compounds of Eu, whose values were 20 and 51% too high, but no tested crystal had a moment on a 4d or 5d metal."}, "notes": ["The indices and the reflectance, at normal incidence, hold well below the gap and above the vibrations, and the polarisability is by Clausius and Mossotti's relation. A single permittivity is a mean over directions, and the single index and the reflectance follow from the mean electronic permittivity. The principal indices are listed lowest first, and the birefringence is their spread.", "Tensors have x along a and y in the plane of a and b, and a Born tensor is that of the atom at its site's listed position, with a row for each direction of the field. An element's sites are numbered in the structure's order.", "The structure's stability wasn't tested in HSE06.", "The remaining notes are on the crystal's structure and ground state.", "In r²SCAN+U, our DFT code puts Mo₂O₃, of which our lists have no measured sample, 0.2 eV per Mo below a mixture of Mo and MoO₂, with the metal at its fitted energy. VASP, whose U acts on other orbitals, puts it 0.1 eV above. So the energy of a reaction in which trivalent Mo changes its valence is unsure by a few tenths of an eV per Mo, which can bear on the energy above the hull.", "The gap in r²SCAN+U may be too narrow, but a U on Mo or W can also open a gap in a crystal that is really a metal.", "r²SCAN+U can choose the wrong magnetic order, or give one to a crystal that really has none."], "structure": {"cell": {"a": 5.21, "c": 13.876}, "sites": [["Sc", "3a", 0, 0, 0], ["Sc", "3a", 0, 0, 0.5], ["Al", "3a", 0, 0, 0.2084], ["Mo", "3a", 0, 0, 0.7087], ["O", "9b", 0.0342, 0.3341, 0.2748], ["O", "9b", 0.0517, 0.6756, 0.782]], "relaxed_in": "r²SCAN+U (U = 2.7 eV on Mo)", "starting_structure": "a calculated one from the Alexandria database"}, "values": {"electronic_permittivity": 4.38, "refractive_index": 2.09, "principal_refractive_indices": [2.051, 2.112, 2.112], "birefringence": 0.06, "reflectance_below_the_gap": 0.125, "electronic_polarisability_Å3_per_formula_unit": 13.7, "electronic_permittivity_tensor": [[4.46, 0, 0], [0, 4.46, 0], [0, 0, 4.21]], "born_charges_e": [{"site": "Sc1", "mean": 3.93, "tensor": [[4.3, -0.23, 0], [0.23, 4.3, 0], [0, 0, 3.21]]}, {"site": "Sc2", "mean": 3.95, "tensor": [[3.88, -0.04, 0], [0.04, 3.88, 0], [0, 0, 4.1]]}, {"site": "Al", "mean": 3.39, "tensor": [[3.34, 0.28, 0], [-0.28, 3.34, 0], [0, 0, 3.51]]}, {"site": "Mo", "mean": 2.79, "tensor": [[2.86, 0.15, 0], [-0.15, 2.86, 0], [0, 0, 2.64]]}, {"site": "O1", "mean": -2.31, "tensor": [[-2.24, -0.38, 0.29], [-0.25, -2.41, -0.44], [0.39, -0.49, -2.28]]}, {"site": "O2", "mean": -2.38, "tensor": [[-2.44, 0.1, -0.01], [0.08, -2.5, 0.78], [-0.05, 0.86, -2.2]]}]}, "ground_state": {"method": "r²SCAN+U", "program": "our DFT code", "energy_above_hull_meV_per_atom": 58, "magnetic_order": "antiferromagnetic"}, "run_times": {"this_property": ["Our DFT code, HSE06 single point (20 atoms, 12 k-points, spin-polarised): 26 s on 16 vCPUs (Intel Xeon).", "Our DFT code, HSE06 DFPT permittivity and Born charges with their ground state (20 atoms, 12 k-points, further k-points of its own for the field's response, spin-polarised): 3.3 min on 16 vCPUs (Intel Xeon).", "Together these used 60 vCPU-minutes."]}}